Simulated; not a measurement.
{"formula": "PbGaNbO5", "space_group": "C2/c", "property": "spin–orbit splittings at the band edges", "method": {"name": "r²SCAN with spin–orbit coupling", "program": "dft", "known_error": "In our tests on 11 semiconductors with no atom heavier than tellurium, r²SCAN's split-off energies were typically 5% under the measured ones (in Carrier and Wei, arXiv:cond-mat/0403409), while its gaps are usually too narrow, and its spin splittings have had only one test against measurement (Sakano et al., arXiv:1205.3005)."}, "notes": ["The bands, and so the gap, were made self-consistent with spin–orbit coupling, with no atom moved.", "The crystal has an inversion, which with time reversal keeps every level twofold, so no band's spins are split.", "The remaining notes are on the crystal's structure and ground state.", "The gap in r²SCAN is typically 20 to 30% too narrow, by our tests."], "values": {"r²SCAN_gap_without_the_coupling_eV": 2.67, "r²SCAN_gap_with_the_coupling_eV": 2.63, "valence_top_at": "Γ", "conduction_bottom_at": "Γ", "valence_spin_splitting_meV": 0, "valence_spin_splitting_coefficient_α_eV_Å": 0, "conduction_spin_splitting_meV": 0, "conduction_spin_splitting_coefficient_α_eV_Å": 0}, "structure": {"cell": {"a": 6.975, "b": 9.291, "c": 7.516, "beta": 114.36}, "sites": [["Pb", "4e", 0, 0.3269, 0.25], ["Ga", "4e", 0, 0.6855, 0.25], ["Nb", "4a", 0, 0, 0], ["O", "4e", 0, 0.0615, 0.25], ["O", "8f", 0.0953, 0.2008, 0.6015], ["O", "8f", 0.2044, 0.4377, 0.9115]], "relaxed_in": "r²SCAN", "starting_structure": "a calculated one from the Alexandria database"}, "ground_state": {"method": "r²SCAN", "program": "dft", "energy_above_hull_meV_per_atom": 24, "magnetic_order": "none"}, "notes_on_the_results": {"notes": ["Without the coupling, neither edge is a threefold level that lies clear of the other bands, so no split-off energy is given."]}, "run_times": {"this_property": ["r²SCAN+SOC single point with band energies (16 atoms, 45 k-points, with a search for the band edges over many further k-points): 21 s on 16 vCPUs (Intel Xeon)."]}}